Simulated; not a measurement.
{"formula": "CaLa2Mg3", "space_group": "P4/mmm", "property": "Bader charges", "method": {"name": "r²SCAN, with Bader's analysis of the density", "program": "our DFT code", "known_error": "In our tests on over 100 crystals, our DFT code's and VASP's mean charges of an element differed by 0.01 e in the median, and by about 0.3 e at most, in perchlorates, where our DFT code's match a calculation with all the electrons."}, "notes": ["Sites are numbered by element in the order of the structure's list, and are given only where an element's atoms differ by 0.05 e or more.", "A Bader charge is not an oxidation state: in a salt it's usually smaller, and in an alloy it also counts how the atoms share the space.", "Our own script averages the atoms' charges, and gives any maximum of the density on a bond between two like atoms of a non-metal or metalloid to those atoms.", "Electrons between the atoms, as in an electride, count as an atom's unless the density has a maximum there."], "structure": {"cell": {"a": 3.988, "c": 11.915}, "sites": [["Ca", "1a", 0, 0, 0], ["La", "2g", 0, 0, 0.3376], ["Mg", "1d", 0.5, 0.5, 0.5], ["Mg", "2h", 0.5, 0.5, 0.1674]], "relaxed_in": "r²SCAN", "starting_structure": "a calculated one from the Alexandria database"}, "values": {"mean_charges_e": {"Ca": 1.21, "La": 0.64, "Mg": -0.83}, "charges_of_unlike_sites_e": {"Mg1": -0.6, "Mg2": -0.95}, "mean_basin_volumes_Å3": {"Ca": 18.4, "La": 33.1, "Mg": 35.0}}, "ground_state": {"method": "r²SCAN", "program": "our DFT code", "energy_above_hull_meV_per_atom": 14, "magnetic_order": "none"}, "run_times": {"this_property": ["Our DFT code, r²SCAN single point with Bader charges (6 atoms, 486 k-points): 18 s on 4 vCPUs (AMD EPYC)."]}}